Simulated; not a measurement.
{"formula": "Ag2NiPdO4", "space_group": "P2/m", "property": "relaxed structure and formation energy", "method": {"name": "r²SCAN+U (U = 2.4 eV on Ni)", "program": "dft", "known_error": "On oxides and halides with a U in our tests, it missed measured formation enthalpies by 0.03 eV per atom and volumes by 1% on average. Its competing phases and elements may have used any of our builds. Put on one zero, their energies agreed within 0.13 meV per atom in nine of ten, but about one magnetic run in fifty ended in another state."}, "notes": ["A learned potential took the relaxation's first steps, and DFT finished it. No distortion of lower symmetry was looked for, except any that an order of spins or orbitals brings, so the crystal may be unstable against one.", "The hull is built from a list of measured and predicted phases of these elements, in the same method. Most of those were relaxed by a learned potential and then loosely by DFT, which in a few left the potential's cell as it was.", "The energies of the metals with a U, and of O₂, F₂ and Cl₂, each have a shift that is fitted to measured formation enthalpies.", "A label such as Ag1 counts that element's sites, in the structure's order.", "The formation energy is relative to fcc Ag, Ni's fitted energy, fcc Pd (ferromagnetic in r²SCAN, unlike the real metal; the moments lower that metal by about 10 meV per Pd atom) and O₂'s fitted energy.", "Our list of phases has no other structure of this formula, so none was compared.", "r²SCAN+U can choose the wrong magnetic order, or give one to a crystal that really has none."], "caution": "Some of these results are doubtful; see the notes after them.", "values": {"formation_energy_eV_per_atom": -0.699, "energy_above_hull_meV_per_atom": 0, "band_gap_eV": 0.0, "states_at_fermi_level_per_eV_per_atom": 0.02, "unenhanced_sommerfeld_coefficient_mJ_per_K2_per_mol_of_atoms": 0.05, "density_g_per_cm3": 7.41, "volume_Å3_per_atom": 12.46, "magnetic_order": "antiferromagnetic", "kind_of_order_is_decided_in_this_method": true, "net_moment_μB_per_formula_unit": 0.0, "dimensions_of_bonding": 3, "is_polar": false, "nearest_neighbours_Å": {"Pd–O": 2.01, "Ni–O": 2.05, "Ag–O": 2.07}, "neighbours": {"Ag1": "2 O at 2.07 Å (180° apart) and 6 Ag (2 at 3.04 and 4 at 3.05 Å)", "Ag2": "2 O at 2.08 Å (180° apart) and 6 Ag (2 at 3.04 and 4 at 3.05 Å)", "Ni": "6 O (4 at 2.05 and 2 at 2.07 Å) [NiO₆ octahedron, angles 82 to 98°]", "Pd": "6 O at 2.01 Å [PdO₆ octahedron, angles 82 to 98°]", "O1": "1 Pd at 2.01 Å, 2 Ni at 2.05 Å and 1 Ag at 2.07 Å", "O2": "2 Pd at 2.01 Å, 1 Ni at 2.07 Å and 1 Ag at 2.08 Å"}, "shortest_distances_of_other_pairs_Å": {"Ni–Ni": 3.04, "Pd–Pd": 3.04, "Ni–Pd": 3.05, "Ag–Ni": 3.55, "Ag–Pd": 3.55}, "lowest_mixture_of_other_formulas": [{"formula": "AgNiO2", "space_group": "P6_3/mmc", "share_of_atoms": 0.5, "formation_energy_eV_per_atom": -0.76, "structure_is_from": "the Materials Project"}, {"formula": "AgPdO2", "space_group": "P2/m", "share_of_atoms": 0.5, "formation_energy_eV_per_atom": -0.511, "structure_is_from": "the Materials Project"}], "energy_above_that_mixture_meV_per_atom": -64}, "structure": {"cell": {"a": 5.28, "b": 3.045, "c": 6.454, "beta": 106.17}, "sites": [["Ag", "1a", 0, 0, 0], ["Ag", "1e", 0.5, 0.5, 0], ["Ni", "1f", 0, 0.5, 0.5], ["Pd", "1g", 0.5, 0, 0.5], ["O", "2m", 0.1158, 0, 0.3347], ["O", "2n", 0.3975, 0.5, 0.664]], "relaxed_in": "r²SCAN+U (U = 2.4 eV on Ni)", "before_relaxation": {"source": "a calculated one, made by putting other elements into a structure from the Materials Project or the Crystallography Open Database and relaxing it with the learned potential PET-OMat", "space_group": "P2/m", "cell": {"a": 5.359, "b": 3.089, "c": 6.479, "beta": 106.33}, "sites": [["Ag", "1a", 0, 0, 0], ["Ag", "1e", 0.5, 0.5, 0], ["Ni", "1f", 0, 0.5, 0.5], ["Pd", "1g", 0.5, 0, 0.5], ["O", "2m", 0.1158, 0, 0.3357], ["O", "2n", 0.3965, 0.5, 0.6628]]}}, "notes_on_the_results": {"notes": ["The states at the Fermi level are averaged over about 0.1 eV. Its bands overlap so little that this average may be what gives it most of them, so they and the Sommerfeld coefficient are only rough.", "Through its 6 O, Ni shares edges with 2 Ni and 4 Pd. Through its 6 O, Pd shares edges with 4 Ni and 2 Pd. That count leaves out Ag.", "The relaxed crystal is itself among the listed phases, one from our own calculations.", "Occupations of the d shells' natural orbitals, out of 1 for each spin, with U = 2.4 eV on Ni: Ni, majority 1.00 × 2, 0.99 × 3 and minority 0.99 × 3, 0.17, 0.14.", "The electrons with a U may settle in several states, and this is the lowest that a search found in this cell.", "Any gap is under 0.05 eV, as the valence and conduction bands touch or nearly do.", "The crystal comes out as a metal with its U, which suits insulators: a U favours moments, and an order of charges or orbitals that would open a gap can be missed."]}, "run_times": {"relaxation_and_ground_state": ["r²SCAN+U single point, 16 runs: from 10 s (8 atoms, 96 k-points, spin-polarised) to 20 s (8 atoms, 280 k-points, spin-polarised, light settings) on 4 vCPUs, summing to 4.2 min.", "r²SCAN+U single point, 6 runs (spin-polarised): from 12 s (16 atoms, 135 k-points, light settings) to 29 s (16 atoms, 440 k-points) on 16 vCPUs (AMD EPYC), summing to 95 s.", "r²SCAN+U search for the lowest filling of the orbitals, 2 runs (spin-polarised, light settings): 9 s (8 atoms, 30 k-points) and 13 s (16 atoms, 15 k-points) on 4 vCPUs (AMD EPYC).", "r²SCAN+U relaxation, 2 runs (spin-polarised): 19 s (8 atoms, 360 k-points, 6 steps) and 46 s (16 atoms, 440 k-points, 4 steps) on 16 vCPUs (AMD EPYC).", "r²SCAN+U single point with band energies, 3 runs (16 atoms, 440 k-points, spin-polarised): from 20 s (bands at 19 k-points) to 40 s (bands at 321 k-points) on 16 vCPUs (AMD EPYC), summing to 90 s.", "Together these used 85 vCPU-minutes."]}}